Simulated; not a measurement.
{"formula": "Rb2MgThSe4", "space_group": "P2/m", "property": "relaxed structure and formation energy", "method": {"name": "r²SCAN+rVV10", "program": "our DFT code"}, "notes": ["A learned potential took the relaxation's first steps, and DFT finished it. No distortion of lower symmetry was looked for, except any that an order of spins or orbitals brings, so the crystal may be unstable against one.", "The values with spin–orbit coupling rest on a further run, with no atom moved. All the others leave it out. In our tests on ThN and ThTe, the coupling raised the formation energy by 0.01 eV per atom in our DFT code, but by 0.06 and 0.03 in VASP.", "The hull is built from a list of measured and predicted phases of these elements, in the same method. Most of those were relaxed by a learned potential and then loosely by DFT, which in a few left the potential's cell as it was.", "In our tests the cohesive energies of Th to Cm missed by up to 1 eV per atom.", "A label such as Rb1 counts that element's sites, in the structure's order.", "The formation energy is relative to bcc Rb, hcp Mg, fcc Th and trigonal Se.", "Our list of phases has no other structure of this formula, so none was compared.", "Thorium has no stable isotope, so this crystal is radioactive.", "The gap in r²SCAN+rVV10 is typically 20 to 30% too narrow, by our tests."], "values": {"formation_energy_eV_per_atom": -1.702, "energy_above_hull_meV_per_atom": 37, "cohesive_energy_eV_per_atom": 4.28, "band_gap_eV": 2.24, "gap_is_direct": true, "least_direct_gap_eV": 2.24, "density_g_per_cm3": 5.1, "volume_Å3_per_atom": 30.25, "magnetic_order": "none", "formation_energy_with_spin_orbit_eV_per_atom": -1.702, "band_gap_with_spin_orbit_eV": 2.18, "least_direct_gap_with_spin_orbit_eV": 2.18, "dimensions_of_bonding": 3, "is_polar": false, "nearest_neighbours_Å": {"Mg–Se": 2.84, "Th–Se": 2.88, "Rb–Se": 3.37}, "neighbours": {"Rb1": "6 Se (4 at 3.37 and 2 at 3.42 Å) [RbSe₆ octahedron, angles 74 to 106°]", "Rb2": "6 Se (2 at 3.41 and 4 at 3.46 Å) [RbSe₆ octahedron, angles 76 to 104°]", "Mg": "6 Se (4 at 2.84 and 2 at 2.86 Å) [MgSe₆ octahedron, angles 83 to 97°]", "Th": "6 Se (2 at 2.88 and 4 at 2.93 Å) [ThSe₆ octahedron, angles 86 to 94°]", "Se1": "2 Mg at 2.84 Å, 1 Th at 2.88 Å and 3 Rb (1 at 3.42 and 2 at 3.46 Å)", "Se2": "1 Mg at 2.86 Å, 2 Th at 2.93 Å and 3 Rb (2 at 3.37 and 1 at 3.41 Å)"}, "lowest_mixture_of_other_formulas": [{"formula": "Rb2ThSe3", "space_group": "C2/m", "share_of_atoms": 0.75, "formation_energy_eV_per_atom": -1.828, "structure_is_from": "Alexandria"}, {"formula": "MgSe", "space_group": "Fm-3m", "share_of_atoms": 0.25, "formation_energy_eV_per_atom": -1.473, "structure_is_from": "the Materials Project"}], "energy_above_that_mixture_meV_per_atom": 37}, "structure": {"cell": {"a": 7.162, "b": 4.272, "c": 8.3, "beta": 107.67}, "sites": [["Rb", "1a", 0, 0, 0], ["Rb", "1e", 0.5, 0.5, 0], ["Mg", "1f", 0, 0.5, 0.5], ["Th", "1g", 0.5, 0, 0.5], ["Se", "2m", 0.2237, 0, 0.6905], ["Se", "2n", 0.2604, 0.5, 0.2984]], "relaxed_in": "r²SCAN+rVV10", "before_relaxation": {"source": "a calculated one from the Alexandria database", "space_group": "P2/m", "cell": {"a": 7.262, "b": 4.316, "c": 8.403, "beta": 107.74}, "sites": [["Rb", "1a", 0, 0, 0], ["Rb", "1e", 0.5, 0.5, 0], ["Mg", "1f", 0, 0.5, 0.5], ["Th", "1g", 0.5, 0, 0.5], ["Se", "2m", 0.2235, 0, 0.6873], ["Se", "2n", 0.2645, 0.5, 0.3001]]}}, "notes_on_the_results": {"notes": ["Through its 6 Se, Mg shares edges with 2 Mg and 4 Th. Through its 6 Se, Th shares edges with 4 Mg and 2 Th. That count leaves out Rb.", "No moments survive from a start with parallel spins.", "The band gap is direct, at Γ."], "on_the_method": {"known_error": "On compounds with a large volume per atom in our tests, it missed measured formation enthalpies by 0.06 eV per atom and volumes by 1.7% on average. Its competing phases and elements may have used any of our builds. Put on one zero, their energies agreed within 0.13 meV per atom in nine of ten, but about one magnetic run in fifty ended in another state."}}, "run_times": {"relaxation_and_ground_state": ["The learned potential PET-MAD, first guess at the structure, which DFT may not use (8 atoms): 14 s on 4 vCPUs (Intel Xeon).", "Our DFT code, r²SCAN+rVV10 single point, 3 runs (8 atoms): from 11 s (32 k-points) to 19 s (36 k-points, spin-polarised) on 4 vCPUs (Intel Xeon), summing to 42 s.", "Our DFT code, r²SCAN+rVV10 relaxation (8 atoms, 36 k-points, 5 steps): 12 s on 4 vCPUs (Intel Xeon).", "Our DFT code, r²SCAN+rVV10 single point with band energies (8 atoms, 36 k-points, bands at 100 k-points): 7 s on 16 vCPUs (Intel Xeon).", "Our DFT code, r²SCAN+rVV10 single point with band energies (8 atoms, 36 k-points, bands at 5 k-points): 14 s on 4 vCPUs (Intel Xeon).", "Our DFT code, r²SCAN+rVV10+SOC single point with band energies (8 atoms, 32 k-points, bands at 15 k-points): 9 s on 16 vCPUs (Intel Xeon).", "Together these used 9.7 vCPU-minutes."]}}